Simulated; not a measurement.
{"formula": "Ca2Pd3Ge2", "space_group": "Pmma", "property": "electric field gradients and quadrupole couplings", "method": {"name": "r²SCAN", "program": "our DFT code", "known_error": "In our tests on 74 crystals, 83 quadrupole couplings of various elements lay typically 10% from the measured ones, and within 25% four times in five, though small ones can be far off."}, "notes": ["The gradients are for atoms at rest. Vzz is the tensor's principal value of largest size. A coupling is the size of eQVzz/h, for the isotope's tabulated quadrupole moment Q (Stone, IAEA, INDC(NDS)-0833, 2021). A site's number counts its element's sites in the structure's order."], "caution": "Some of these results are doubtful; see the notes after them.", "values": {"sites": {"Ca1": {"Vzz_1e21_V_per_m2": 3.53, "asymmetry": 0.87, "Vzz_axis": "at 80° to its shortest bond (to Pd)", "isotope": "43Ca", "quadrupole_coupling_size_MHz": 3.48, "highest_NQR_line_MHz": 0.686}, "Ca2": {"Vzz_1e21_V_per_m2": 3.84, "asymmetry": 0.18, "Vzz_axis": "along b", "isotope": "43Ca", "quadrupole_coupling_size_MHz": 3.79, "highest_NQR_line_MHz": 0.809}, "Pd1": {"Vzz_1e21_V_per_m2": 5.52, "asymmetry": 0.34, "isotope": "105Pd", "quadrupole_coupling_size_MHz": 88.0, "highest_NQR_line_MHz": 25.8}, "Pd2": {"Vzz_1e21_V_per_m2": 9.15, "asymmetry": 0.58, "isotope": "105Pd", "quadrupole_coupling_size_MHz": 146, "highest_NQR_line_MHz": 41.4}, "Ge1": {"Vzz_1e21_V_per_m2": -9.37, "asymmetry": 0.6, "isotope": "73Ge", "quadrupole_coupling_size_MHz": 44.4, "highest_NQR_line_MHz": 7.18}, "Ge2": {"Vzz_1e21_V_per_m2": -7.32, "asymmetry": 0.73, "isotope": "73Ge", "quadrupole_coupling_size_MHz": 34.7, "highest_NQR_line_MHz": 5.52}}}, "structure": {"cell": {"a": 9.622, "b": 4.204, "c": 7.073}, "sites": [["Ca", "2a", 0, 0, 0], ["Ca", "2f", 0.25, 0.5, 0.3542], ["Pd", "2e", 0.25, 0, 0.7125], ["Pd", "4j", 0.0617, 0.5, 0.6774], ["Ge", "2c", 0, 0, 0.5], ["Ge", "2f", 0.25, 0.5, 0.9259]], "relaxed_in": "r²SCAN", "starting_structure": "a guess, made by putting other elements into another crystal's structure, and relaxing or resizing it with learned potentials"}, "ground_state": {"method": "r²SCAN", "program": "our DFT code", "energy_above_hull_meV_per_atom": 73, "magnetic_order": "none"}, "notes_on_the_results": {"notes": ["The gradient at Pd1 and Pd2 is what is left of large parts that cancel. In our repeats of gradients over 0.3 × 10²¹ V/m² that passed our other checks, our DFT code's and VASP's sizes differed by over a quarter at 3 of 36 sites of Pd and 12 of 55 of Pt.", "At Pd1, Pd2, Ge1 and Ge2, a coarser mesh of k-points may change the gradient by up to a quarter, or by 0.04 × 10²¹ V/m² where it is small.", "Where the asymmetry is near 1, Vzz's sign and axis say little."]}, "run_times": {"this_property": ["Our DFT code, r²SCAN single point with electric field gradients, 2 runs (14 atoms): 15 s (320 k-points) and 29 s (660 k-points) on 16 vCPUs (Intel Xeon)."]}}